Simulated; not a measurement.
{"formula": "Y4GeS3", "space_group": "I4/mmm", "property": "electric field gradients and quadrupole couplings", "method": {"name": "r²SCAN", "program": "dft", "known_error": "In our tests on 74 crystals, 83 quadrupole couplings of various elements lay typically 10% from the measured ones, and within 25% four times in five, though small ones can be far off."}, "notes": ["The gradients are for atoms at rest. Vzz is the tensor's principal value of largest size. A coupling is the size of eQVzz/h, for the isotope's tabulated quadrupole moment Q (Stone, IAEA, INDC(NDS)-0833, 2021). A site's number counts its element's sites in the structure's order."], "caution": "Some of these results are doubtful; see the notes after them.", "values": {"sites": {"Y1": {"Vzz_1e21_V_per_m2": -8.99, "asymmetry": 0.02}, "Y2": {"Vzz_1e21_V_per_m2": -4.46, "asymmetry": 0.0}, "Ge": {"Vzz_1e21_V_per_m2": -1.77, "asymmetry": 0.0, "isotope": "73Ge", "quadrupole_coupling_size_MHz": 8.37, "highest_NQR_line_MHz": 1.39}, "S1": {"Vzz_1e21_V_per_m2": 1.25, "asymmetry": 0.0, "Vzz_axis": "along c (towards a neighbouring Y)", "isotope": "33S", "quadrupole_coupling_size_MHz": 2.1, "highest_NQR_line_MHz": 1.05}, "S2": {"Vzz_1e21_V_per_m2": -0.6, "asymmetry": 0.0, "Vzz_axis": "along c (towards a neighbouring Y)", "isotope": "33S", "quadrupole_coupling_size_MHz": 1.0, "highest_NQR_line_MHz": 0.502}}}, "structure": {"cell": {"a": 5.625, "c": 11.271}, "sites": [["Y", "4c", 0, 0.5, 0], ["Y", "4e", 0, 0, 0.2488], ["Ge", "2a", 0, 0, 0], ["S", "2b", 0, 0, 0.5], ["S", "4d", 0, 0.5, 0.25]], "relaxed_in": "r²SCAN", "starting_structure": "a calculated one from the Alexandria database"}, "ground_state": {"method": "r²SCAN", "program": "dft", "energy_above_hull_meV_per_atom": 0, "magnetic_order": "none"}, "notes_on_the_results": {"notes": ["By Löwdin's projections, S1's p orbital along the axis of Vzz holds 1.58 electrons, and the two across it 1.59 each on average; S2's p orbital along the axis of Vzz holds 1.59 electrons, and the two across it 1.58 each on average. These counts move charge from anions to cations, so they compare only between sites with like neighbours, and to about 0.03 electron. In our tests an imbalance of under 0.2 electron followed the gradient poorly.", "At Y1, Y2 and Ge, a coarser mesh of k-points may change the gradient by up to a quarter, or by 0.04 × 10²¹ V/m² where it is small.", "The remaining notes are on the crystal's structure and ground state.", "Learned potentials relaxed some other structures of this formula and put them higher, and DFT didn't calculate them, so one may still be lower."]}, "run_times": {"this_property": ["r²SCAN single point with electric field gradients (8 atoms, 2,304 k-points): 12 s on 16 vCPUs (AMD EPYC).", "r²SCAN single point with electric field gradients (8 atoms, 1,024 k-points): 21 s on 4 vCPUs (AMD EPYC).", "r²SCAN single point (8 atoms, 600 k-points): 18 s on 4 vCPUs (AMD EPYC).", "Together these used 5.8 vCPU-minutes."]}}